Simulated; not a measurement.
{"material": "amorphous Si₁O₁.₇₁N₀.₁₉ on 4H-SiC", "family": "amorphous insulators on GaN and silicon carbide", "design": {"channel": "4H-SiC", "host": "Si", "guest": "Si", "share": 0.5, "nitrogen": 0.1}, "what": "one periodic stack of amorphous Si₁O₁.₇₁N₀.₁₉ and 4H-SiC(0001), with two interfaces", "formula": "C120H24N8O76Si158", "method": "Quenched from the melt with the learned potential PET-MAD, and partly relaxed in r²SCAN with the channel's inner planes held. The barriers use this stack's line-up, HSE06 edges for the channel, and dielectric-dependent PBE0 edges for the vibrating glass. The channel is two mirrored halves, whose backs are capped with hydrogen and face each other across a gap.", "check_against_measurements": {"summary": "Barriers for holes were compared with 18 photoemission values from three groups, mostly of simple oxides on GaN. A change of insulator within one group's values was 0.63 eV off, against 1.03 eV for predicting no change, but among the metal oxides alone it was hardly better than predicting no change. Barriers for electrons failed the same check (1.6 eV off, no better than no change), and oxynitrides, the interface's own dipole and the other properties are unchecked.", "properties": {"barrier for holes": {"bar": "missed, with an error in a change of 0.63 eV, where 0.5 was allowed and predicting no change gives 1.03", "least_change_taken_as_resolved": "0.65 eV"}}, "failed": {"barrier for electrons": "an error in a change of 1.63 eV, against a bar of 0.50 and 1.60 for predicting no change"}}, "known_limit": "Against 12 measured cases on GaN and SiC, ten of this method's conduction edges were within about 0.8 eV, as often high as low. MgO's was about 3 eV too low, and that of an oxide of Al and Ti 1.5 eV too high. So a change in the barrier for electrons between insulators was no better than predicting none.", "caveats": ["By our own rule, a cell is partly crystallised if its cations' strongest Bragg peak is over half a perfect crystal's. Glassy ones have 0.15 to 0.4 of it, and some lie between.", "The hybrid's gaps of these glasses can miss those of real films by about 2 eV either way. Silica's is 9.9 eV against a measured 8.9 (Afanas'ev and Stesmans, 2000), and MgO's barriers on GaN are 2.3 eV for holes and 0.1 for electrons, against a measured 1.2 and 2.8 (Supardan and colleagues, 2019)."], "against_photoemission": "This very pair wasn't compared. In the check's SiO₂ on 4H-SiC, the insulator's conduction edge over the channel's valence edge is 0.13 eV above one group's measured value, and the barrier for holes is 0.88 eV above one group's measured value. Nitrogen moves the valence edge, and this design may miss by another amount.", "quench_ps": 13.8, "partly_crystallised": false, "strongest_bragg_peak_of_the_cations": 0.198, "barriers_ev": {"electrons": 2.429, "holes": 2.98}, "r2scan_gap_at_one_k_point_ev": 2.328, "largest_force_left_ev_angstrom": 0.111, "structure_from_learned_potential": {"lattice_angstrom": [[9.228, 5.328, 0.0], [-9.228, 5.328, 0.0], [0.0, 0.0, 46.108]], "sites_fractional": [["Si", 0.0089, 0.4998, 0.5953], ["Si", 0.1675, 0.8324, 0.5951], ["Si", 0.0089, 0.9991, 0.5968], ["Si", 0.1685, 0.3311, 0.5946], ["Si", 0.3405, 0.6714, 0.5933], ["Si", 0.3359, 0.168, 0.5924], ["Si", 0.501, 0.4949, 0.5941], ["Si", 0.6725, 0.8374, 0.5934], ["Si", 0.5062, 0.0049, 0.5945], ["Si", 0.6696, 0.3318, 0.5936], ["Si", 0.8239, 0.6638, 0.5977], ["Si", 0.835, 0.1679, 0.5932], ["C", 0.1705, 0.6684, 0.5811], ["C", 0.3352, 0.9991, 0.5814], ["C", 0.1674, 0.1654, 0.5803], ["C", 0.3355, 0.4995, 0.5811], ["C", 0.5061, 0.8387, 0.5804], ["C", 0.5041, 0.3324, 0.5793], ["C", 0.6647, 0.6658, 0.5807], ["C", 0.8419, 0.0028, 0.5816], ["C", 0.6696, 0.1679, 0.5792], ["C", 0.8382, 0.5031, 0.5831], ["C", 0.997, 0.8287, 0.5826], ["C", 0.0034, 0.3331, 0.5807], ["Si", 0.1668, 0.667, 0.5399], ["Si", 0.3337, 0.9997, 0.5399], ["Si", 0.1658, 0.1661, 0.5397], ["Si", 0.3338, 0.4997, 0.5399], ["Si", 0.5012, 0.8345, 0.5396], ["Si", 0.5008, 0.3332, 0.5391], ["Si", 0.6663, 0.6662, 0.5398], ["Si", 0.8357, 0.0007, 0.5401], ["Si", 0.6668, 0.1669, 0.5391], ["Si", 0.8346, 0.5014, 0.5407], ["Si", 0.9985, 0.8319, 0.5407], ["Si", 0.0007, 0.3333, 0.5397], ["C", 0.1667, 0.5, 0.5262], ["C", 0.3333, 0.8333, 0.5262], ["C", 0.1667, 1.0, 0.5262], ["C", 0.3333, 0.3333, 0.5262], ["C", 0.5, 0.6667, 0.5262], ["C", 0.5, 0.1667, 0.5262], ["C", 0.6667, 0.5, 0.5262], ["C", 0.8333, 0.8333, 0.5262], ["C", 0.6667, 1.0, 0.5262], ["C", 0.8333, 0.3333, 0.5262], ["C", 0.0, 0.6667, 0.5262], ["C", 0.0, 0.1667, 0.5262], ["Si", 0.1667, 0.5, 0.4851], ["Si", 0.3333, 0.8333, 0.4851], ["Si", 0.1667, 1.0, 0.4851], ["Si", 0.3333, 0.3333, 0.4851], ["Si", 0.5, 0.6667, 0.4851], ["Si", 0.5, 0.1667, 0.4851], ["Si", 0.6667, 0.5, 0.4851], ["Si", 0.8333, 0.8333, 0.4851], ["Si", 0.6667, 1.0, 0.4851], ["Si", 0.8333, 0.3333, 0.4851], ["Si", 0.0, 0.6667, 0.4851], ["Si", 0.0, 0.1667, 0.4851], ["C", 0.1667, 0.6667, 0.4714], ["C", 0.3333, 0.0, 0.4714], ["C", 0.1667, 0.1667, 0.4714], ["C", 0.3333, 0.5, 0.4714], ["C", 0.5, 0.8333, 0.4714], ["C", 0.5, 0.3333, 0.4714], ["C", 0.6667, 0.6667, 0.4714], ["C", 0.8333, 0.0, 0.4714], ["C", 0.6667, 0.1667, 0.4714], ["C", 0.8333, 0.5, 0.4714], ["C", 0.0, 0.8333, 0.4714], ["C", 0.0, 0.3333, 0.4714], ["Si", 0.1667, 0.6667, 0.4305], ["Si", 0.3333, 0.0, 0.4305], ["Si", 0.1667, 0.1667, 0.4305], ["Si", 0.3333, 0.5, 0.4305], ["Si", 0.5, 0.8333, 0.4305], ["Si", 0.5, 0.3333, 0.4305], ["Si", 0.6667, 0.6667, 0.4305], ["Si", 0.8333, 0.0, 0.4305], ["Si", 0.6667, 0.1667, 0.4305], ["Si", 0.8333, 0.5, 0.4305], ["Si", 0.0, 0.8333, 0.4305], ["Si", 0.0, 0.3333, 0.4305], ["C", 1.0, 0.5, 0.417], ["C", 0.1667, 0.8333, 0.417], ["C", 0.0, 0.0, 0.417], ["C", 0.1667, 0.3333, 0.417], ["C", 0.3333, 0.6667, 0.417], ["C", 0.3333, 0.1667, 0.417], ["C", 0.5, 0.5, 0.417], ["C", 0.6667, 0.8333, 0.417], ["C", 0.5, 1.0, 0.417], ["C", 0.6667, 0.3333, 0.417], ["C", 0.8333, 0.6667, 0.417], ["C", 0.8333, 0.1667, 0.417], ["Si", 1.0, 0.5, 0.3759], ["Si", 0.1667, 0.8333, 0.3759], ["Si", 0.0, 0.0, 0.3759], ["Si", 0.1667, 0.3333, 0.3759], ["Si", 0.3333, 0.6667, 0.3759], ["Si", 0.3333, 0.1667, 0.3759], ["Si", 0.5, 0.5, 0.3759], ["Si", 0.6667, 0.8333, 0.3759], ["Si", 0.5, 1.0, 0.3759], ["Si", 0.6667, 0.3333, 0.3759], ["Si", 0.8333, 0.6667, 0.3759], ["Si", 0.8333, 0.1667, 0.3759], ["C", 0.1667, 0.6667, 0.3622], ["C", 0.3333, 0.0, 0.3622], ["C", 0.1667, 0.1667, 0.3622], ["C", 0.3333, 0.5, 0.3622], ["C", 0.5, 0.8333, 0.3622], ["C", 0.5, 0.3333, 0.3622], ["C", 0.6667, 0.6667, 0.3622], ["C", 0.8333, 0.0, 0.3622], ["C", 0.6667, 0.1667, 0.3622], ["C", 0.8333, 0.5, 0.3622], ["C", 0.0, 0.8333, 0.3622], ["C", 0.0, 0.3333, 0.3622], ["H", 0.1667, 0.6667, 0.339], ["H", 0.3333, 0.0, 0.339], ["H", 0.1667, 0.1667, 0.339], ["H", 0.3333, 0.5, 0.339], ["H", 0.5, 0.8333, 0.339], ["H", 0.5, 0.3333, 0.339], ["H", 0.6667, 0.6667, 0.339], ["H", 0.8333, 0.0, 0.339], ["H", 0.6667, 0.1667, 0.339], ["H", 0.8333, 0.5, 0.339], ["H", 0.0, 0.8333, 0.339], ["H", 0.0, 0.3333, 0.339], ["Si", 0.9967, 0.5082, 0.9969], ["Si", 0.1623, 0.8323, 0.0005], ["Si", 0.9986, 0.9943, 0.9978], ["Si", 0.1658, 0.3389, 0.9993], ["Si", 0.3313, 0.6689, 0.0021], ["Si", 0.3324, 0.1699, 0.9985], ["Si", 0.493, 0.5042, 0.0001], ["Si", 0.6637, 0.8358, 0.0024], ["Si", 0.5016, 0.0013, 0.9997], ["Si", 0.6652, 0.3342, 0.9992], ["Si", 0.8174, 0.6651, 0.0007], ["Si", 0.8321, 0.1676, 0.0007], ["C", 0.1628, 0.6672, 0.0135], ["C", 0.3328, 0.0022, 0.0122], ["C", 0.1632, 0.167, 0.0114], ["C", 0.3287, 0.5004, 0.0153], ["C", 0.4971, 0.8359, 0.0149], ["C", 0.4985, 0.3368, 0.0122], ["C", 0.6572, 0.6674, 0.0154], ["C", 0.8364, 0.0018, 0.0137], ["C", 0.6654, 0.1687, 0.0139], ["C", 0.8301, 0.5024, 0.0125], ["C", 0.9935, 0.8298, 0.0134], ["C", 0.9978, 0.339, 0.0114], ["Si", 0.1652, 0.6661, 0.0546], ["Si", 0.3337, 0.0007, 0.0541], ["Si", 0.1658, 0.1665, 0.0537], ["Si", 0.3328, 0.4998, 0.0553], ["Si", 0.4995, 0.8339, 0.0553], ["Si", 0.4997, 0.3339, 0.054], ["Si", 0.6647, 0.6665, 0.0555], ["Si", 0.8348, 0.0004, 0.0546], ["Si", 0.6663, 0.167, 0.0546], ["Si", 0.8333, 0.5004, 0.0541], ["Si", 0.9985, 0.8327, 0.0545], ["Si", 0.9998, 0.335, 0.0538], ["C", 0.1667, 0.5, 0.0681], ["C", 0.3333, 0.8333, 0.0681], ["C", 0.1667, 1.0, 0.0681], ["C", 0.3333, 0.3333, 0.0681], ["C", 0.5, 0.6667, 0.0681], ["C", 0.5, 0.1667, 0.0681], ["C", 0.6667, 0.5, 0.0681], ["C", 0.8333, 0.8333, 0.0681], ["C", 0.6667, 1.0, 0.0681], ["C", 0.8333, 0.3333, 0.0681], ["C", 0.0, 0.6667, 0.0681], ["C", 0.0, 0.1667, 0.0681], ["Si", 0.1667, 0.5, 0.1092], ["Si", 0.3333, 0.8333, 0.1092], ["Si", 0.1667, 1.0, 0.1092], ["Si", 0.3333, 0.3333, 0.1092], ["Si", 0.5, 0.6667, 0.1092], ["Si", 0.5, 0.1667, 0.1092], ["Si", 0.6667, 0.5, 0.1092], ["Si", 0.8333, 0.8333, 0.1092], ["Si", 0.6667, 1.0, 0.1092], ["Si", 0.8333, 0.3333, 0.1092], ["Si", 0.0, 0.6667, 0.1092], ["Si", 0.0, 0.1667, 0.1092], ["C", 0.1667, 0.6667, 0.1229], ["C", 0.3333, 0.0, 0.1229], ["C", 0.1667, 0.1667, 0.1229], ["C", 0.3333, 0.5, 0.1229], ["C", 0.5, 0.8333, 0.1229], ["C", 0.5, 0.3333, 0.1229], ["C", 0.6667, 0.6667, 0.1229], ["C", 0.8333, 0.0, 0.1229], ["C", 0.6667, 0.1667, 0.1229], ["C", 0.8333, 0.5, 0.1229], ["C", 0.0, 0.8333, 0.1229], ["C", 0.0, 0.3333, 0.1229], ["Si", 0.1667, 0.6667, 0.1638], ["Si", 0.3333, 0.0, 0.1638], ["Si", 0.1667, 0.1667, 0.1638], ["Si", 0.3333, 0.5, 0.1638], ["Si", 0.5, 0.8333, 0.1638], ["Si", 0.5, 0.3333, 0.1638], ["Si", 0.6667, 0.6667, 0.1638], ["Si", 0.8333, 0.0, 0.1638], ["Si", 0.6667, 0.1667, 0.1638], ["Si", 0.8333, 0.5, 0.1638], ["Si", 0.0, 0.8333, 0.1638], ["Si", 0.0, 0.3333, 0.1638], ["C", 1.0, 0.5, 0.1774], ["C", 0.1667, 0.8333, 0.1774], ["C", 0.0, 0.0, 0.1774], ["C", 0.1667, 0.3333, 0.1774], ["C", 0.3333, 0.6667, 0.1774], ["C", 0.3333, 0.1667, 0.1774], ["C", 0.5, 0.5, 0.1774], ["C", 0.6667, 0.8333, 0.1774], ["C", 0.5, 1.0, 0.1774], ["C", 0.6667, 0.3333, 0.1774], ["C", 0.8333, 0.6667, 0.1774], ["C", 0.8333, 0.1667, 0.1774], ["Si", 1.0, 0.5, 0.2184], ["Si", 0.1667, 0.8333, 0.2184], ["Si", 0.0, 0.0, 0.2184], ["Si", 0.1667, 0.3333, 0.2184], ["Si", 0.3333, 0.6667, 0.2184], ["Si", 0.3333, 0.1667, 0.2184], ["Si", 0.5, 0.5, 0.2184], ["Si", 0.6667, 0.8333, 0.2184], ["Si", 0.5, 1.0, 0.2184], ["Si", 0.6667, 0.3333, 0.2184], ["Si", 0.8333, 0.6667, 0.2184], ["Si", 0.8333, 0.1667, 0.2184], ["C", 0.1667, 0.6667, 0.2321], ["C", 0.3333, 0.0, 0.2321], ["C", 0.1667, 0.1667, 0.2321], ["C", 0.3333, 0.5, 0.2321], ["C", 0.5, 0.8333, 0.2321], ["C", 0.5, 0.3333, 0.2321], ["C", 0.6667, 0.6667, 0.2321], ["C", 0.8333, 0.0, 0.2321], ["C", 0.6667, 0.1667, 0.2321], ["C", 0.8333, 0.5, 0.2321], ["C", 0.0, 0.8333, 0.2321], ["C", 0.0, 0.3333, 0.2321], ["H", 0.1667, 0.6667, 0.2553], ["H", 0.3333, 0.0, 0.2553], ["H", 0.1667, 0.1667, 0.2553], ["H", 0.3333, 0.5, 0.2553], ["H", 0.5, 0.8333, 0.2553], ["H", 0.5, 0.3333, 0.2553], ["H", 0.6667, 0.6667, 0.2553], ["H", 0.8333, 0.0, 0.2553], ["H", 0.6667, 0.1667, 0.2553], ["H", 0.8333, 0.5, 0.2553], ["H", 0.0, 0.8333, 0.2553], ["H", 0.0, 0.3333, 0.2553], ["Si", 0.3275, 0.5191, 0.9517], ["Si", 0.9041, 0.3331, 0.8878], ["O", 0.5875, 0.4895, 0.797], ["O", 0.7768, 0.8116, 0.6821], ["Si", 0.0684, 0.8764, 0.9424], ["Si", 0.3573, 0.8045, 0.7136], ["O", 0.1237, 0.1631, 0.8613], ["O", 0.6268, 0.4482, 0.7403], ["O", 0.5689, 0.1481, 0.8641], ["Si", 0.7392, 0.4792, 0.7136], ["O", 0.651, 0.4908, 0.9219], ["Si", 0.676, 0.9987, 0.9528], ["O", 0.8132, 0.3752, 0.715], ["O", 0.0846, 0.6261, 0.9035], ["N", 0.0589, 0.7416, 0.8464], ["O", 0.213, 0.7876, 0.7304], ["O", 0.3688, 0.3216, 0.7618], ["O", 0.3311, 0.6593, 0.9668], ["Si", 0.2998, 0.163, 0.6973], ["O", 0.3903, 0.235, 0.8574], ["Si", 0.0294, 0.6723, 0.8125], ["O", 0.3448, 0.9929, 0.768], ["O", 0.2035, 0.986, 0.9215], ["O", 0.3705, 0.8061, 0.6789], ["O", 0.0184, 0.823, 0.6783], ["O", 0.6618, 0.4561, 0.6818], ["O", 0.3161, 0.4314, 0.8691], ["O", 0.2383, 0.5293, 0.6722], ["O", 0.6173, 0.1606, 0.764], ["Si", 0.6564, 0.0626, 0.8567], ["O", 0.3244, 0.1791, 0.6274], ["O", 0.1692, 0.8414, 0.6307], ["O", 0.0389, 0.4918, 0.6301], ["O", 0.8904, 0.1568, 0.7173], ["O", 0.9479, 0.4458, 0.858], ["Si", 0.2801, 0.2685, 0.8751], ["O", 0.6725, 0.3336, 0.964], ["N", 0.8668, 0.9174, 0.8795], ["O", 0.6108, 0.9053, 0.8704], ["N", 0.9313, 0.717, 0.9265], ["Si", 0.3358, 0.1502, 0.9285], ["O", 0.2005, 0.2366, 0.8063], ["O", 0.6978, 0.1648, 0.6782], ["Si", 0.6475, 0.1762, 0.799], ["O", 0.2581, 0.0356, 0.6738], ["O", 0.672, 0.7402, 0.9164], ["Si", 0.4698, 0.078, 0.7438], ["O", 0.4141, 0.1594, 0.7208], ["O", 0.4897, 0.9596, 0.725], ["O", 0.0059, 0.9664, 0.9619], ["O", 0.2329, 0.6148, 0.8655], ["Si", 0.7169, 0.8855, 0.8957], ["Si", 0.2455, 0.8184, 0.7655], ["Si", 0.8982, 0.8037, 0.7017], ["O", 0.1529, 0.8273, 0.9654], ["O", 0.8588, 0.594, 0.8044], ["Si", 0.0934, 0.639, 0.868], ["O", 0.5037, 0.6074, 0.7607], ["N", 0.4952, 0.4591, 0.6313], ["O", 0.5237, 0.2059, 0.8121], ["O", 0.8118, 0.1784, 0.8722], ["Si", 0.6521, 0.4644, 0.6466], ["O", 0.468, 0.5112, 0.9646], ["O", 0.6538, 0.0548, 0.8206], ["Si", 0.2132, 0.2949, 0.7734], ["O", 0.8174, 0.1749, 0.6283], ["O", 0.0665, 0.3677, 0.8963], ["Si", 0.6765, 0.1731, 0.6437], ["O", 0.6908, 0.8495, 0.6286], ["O", 0.2231, 0.4517, 0.7675], ["O", 0.7053, 0.9966, 0.9192], ["O", 0.8531, 0.6506, 0.717], ["O", 0.0336, 0.989, 0.6325], ["O", 0.323, 0.5486, 0.9179], ["Si", 0.845, 0.2574, 0.6979], ["Si", 0.1221, 0.9286, 0.6532], ["O", 0.7627, 0.6542, 0.9675], ["Si", 0.5273, 0.4684, 0.7643], ["Si", 0.0051, 0.1032, 0.727], ["Si", 0.067, 0.1585, 0.829], ["O", 0.3347, 0.1748, 0.9632], ["O", 0.1865, 0.3698, 0.964], ["Si", 0.7481, 0.659, 0.9321], ["O", 0.5248, 0.6706, 0.6665], ["N", 0.6711, 0.3262, 0.6317], ["Si", 0.8749, 0.862, 0.8475], ["O", 0.5326, 0.032, 0.6299], ["O", 0.8047, 0.318, 0.8051], ["O", 0.5054, 0.2032, 0.9198], ["O", 0.9573, 0.9849, 0.8226], ["O", 0.5301, 0.0011, 0.9642], ["N", 0.1807, 0.332, 0.6327], ["O", 0.6661, 0.8546, 0.9673], ["Si", 0.333, 0.3209, 0.6439], ["O", 0.6613, 0.4313, 0.8465], ["O", 0.0673, 0.5387, 0.8097], ["Si", 0.9593, 0.5672, 0.9283], ["Si", 0.7126, 0.5562, 0.8212], ["Si", 0.9532, 0.3848, 0.8233], ["Si", 0.6887, 0.7394, 0.6529], ["Si", 0.1039, 0.4177, 0.6524], ["O", 0.1541, 0.1593, 0.7088], ["Si", 0.3787, 0.6773, 0.6617], ["O", 0.1088, 0.7779, 0.7854], ["O", 0.7461, 0.7111, 0.8349], ["O", 0.3648, 0.3105, 0.6778], ["Si", 0.2337, 0.4957, 0.8878], ["O", 0.3546, 0.6927, 0.6278], ["O", 0.3318, 0.7329, 0.7754], ["Si", 0.3541, 0.612, 0.7577], ["O", 0.8154, 0.1467, 0.9654], ["O", 0.3626, 0.6614, 0.7241], ["N", 0.8274, 0.3923, 0.9137], ["O", 0.9946, 0.2614, 0.8261], ["Si", 0.5368, 0.2589, 0.8455], ["O", 0.0646, 0.1704, 0.7588], ["O", 0.9345, 0.9281, 0.726], ["N", 0.7696, 0.6429, 0.6353], ["Si", 0.6583, 0.3452, 0.929], ["O", 0.9785, 0.3338, 0.6758], ["O", 0.2916, 0.2503, 0.9097], ["O", 0.9945, 0.5289, 0.961]]}, "structure_after_r2scan": {"lattice_angstrom": [[9.228, 5.328, 0.0], [-9.228, 5.328, 0.0], [0.0, 0.0, 46.108]], "sites_fractional": [["Si", 0.0084, 0.4982, 0.5954], ["Si", 0.167, 0.8311, 0.5951], ["Si", 0.008, 0.9973, 0.5966], ["Si", 0.1677, 0.3296, 0.5946], ["Si", 0.3397, 0.6702, 0.5935], ["Si", 0.3352, 0.1665, 0.5925], ["Si", 0.5003, 0.4935, 0.5944], ["Si", 0.6718, 0.8358, 0.5935], ["Si", 0.5054, 0.0031, 0.5945], ["Si", 0.669, 0.3301, 0.5937], ["Si", 0.8236, 0.6621, 0.5977], ["Si", 0.8342, 0.1663, 0.5932], ["C", 0.17, 0.6672, 0.5812], ["C", 0.3348, 0.998, 0.5815], ["C", 0.167, 0.1641, 0.5803], ["C", 0.3348, 0.4987, 0.5813], ["C", 0.5054, 0.837, 0.5806], ["C", 0.5035, 0.3313, 0.5794], ["C", 0.6644, 0.6647, 0.5809], ["C", 0.8411, 0.0015, 0.5817], ["C", 0.6689, 0.1663, 0.5793], ["C", 0.838, 0.5014, 0.5832], ["C", 0.9968, 0.8274, 0.5825], ["C", 0.0025, 0.3314, 0.5807], ["Si", 0.1667, 0.6668, 0.54], ["Si", 0.3337, 0.9995, 0.54], ["Si", 0.1657, 0.1659, 0.5397], ["Si", 0.3338, 0.4996, 0.54], ["Si", 0.5011, 0.8343, 0.5397], ["Si", 0.5007, 0.3329, 0.5392], ["Si", 0.6661, 0.666, 0.5399], ["Si", 0.8357, 0.0006, 0.5402], ["Si", 0.6666, 0.1667, 0.5392], ["Si", 0.8347, 0.5012, 0.5407], ["Si", 0.9984, 0.8316, 0.5407], ["Si", 0.0006, 0.3329, 0.5398], ["C", 0.1667, 0.5, 0.5262], ["C", 0.3333, 0.8333, 0.5262], ["C", 0.1667, 1.0, 0.5262], ["C", 0.3333, 0.3333, 0.5262], ["C", 0.5, 0.6667, 0.5262], ["C", 0.5, 0.1667, 0.5262], ["C", 0.6667, 0.5, 0.5262], ["C", 0.8333, 0.8333, 0.5262], ["C", 0.6667, 1.0, 0.5262], ["C", 0.8333, 0.3333, 0.5262], ["C", 0.0, 0.6667, 0.5262], ["C", 0.0, 0.1667, 0.5262], ["Si", 0.1667, 0.5, 0.4851], ["Si", 0.3333, 0.8333, 0.4851], ["Si", 0.1667, 1.0, 0.4851], ["Si", 0.3333, 0.3333, 0.4851], ["Si", 0.5, 0.6667, 0.4851], ["Si", 0.5, 0.1667, 0.4851], ["Si", 0.6667, 0.5, 0.4851], ["Si", 0.8333, 0.8333, 0.4851], ["Si", 0.6667, 1.0, 0.4851], ["Si", 0.8333, 0.3333, 0.4851], ["Si", 0.0, 0.6667, 0.4851], ["Si", 0.0, 0.1667, 0.4851], ["C", 0.1667, 0.6667, 0.4714], ["C", 0.3333, 0.0, 0.4714], ["C", 0.1667, 0.1667, 0.4714], ["C", 0.3333, 0.5, 0.4714], ["C", 0.5, 0.8333, 0.4714], ["C", 0.5, 0.3333, 0.4714], ["C", 0.6667, 0.6667, 0.4714], ["C", 0.8333, 0.0, 0.4714], ["C", 0.6667, 0.1667, 0.4714], ["C", 0.8333, 0.5, 0.4714], ["C", 0.0, 0.8333, 0.4714], ["C", 0.0, 0.3333, 0.4714], ["Si", 0.1667, 0.6667, 0.4305], ["Si", 0.3333, 0.0, 0.4305], ["Si", 0.1667, 0.1667, 0.4305], ["Si", 0.3333, 0.5, 0.4305], ["Si", 0.5, 0.8333, 0.4305], ["Si", 0.5, 0.3333, 0.4305], ["Si", 0.6667, 0.6667, 0.4305], ["Si", 0.8333, 0.0, 0.4305], ["Si", 0.6667, 0.1667, 0.4305], ["Si", 0.8333, 0.5, 0.4305], ["Si", 0.0, 0.8333, 0.4305], ["Si", 0.0, 0.3333, 0.4305], ["C", 1.0, 0.5, 0.417], ["C", 0.1667, 0.8333, 0.417], ["C", 0.0, 0.0, 0.417], ["C", 0.1667, 0.3333, 0.417], ["C", 0.3333, 0.6667, 0.417], ["C", 0.3333, 0.1667, 0.417], ["C", 0.5, 0.5, 0.417], ["C", 0.6667, 0.8333, 0.417], ["C", 0.5, 1.0, 0.417], ["C", 0.6667, 0.3333, 0.417], ["C", 0.8333, 0.6667, 0.417], ["C", 0.8333, 0.1667, 0.417], ["Si", 1.0, 0.5, 0.3759], ["Si", 0.1667, 0.8333, 0.3759], ["Si", 0.0, 0.0, 0.3759], ["Si", 0.1667, 0.3333, 0.3759], ["Si", 0.3333, 0.6667, 0.3759], ["Si", 0.3333, 0.1667, 0.3759], ["Si", 0.5, 0.5, 0.3759], ["Si", 0.6667, 0.8333, 0.3759], ["Si", 0.5, 1.0, 0.3759], ["Si", 0.6667, 0.3333, 0.3759], ["Si", 0.8333, 0.6667, 0.3759], ["Si", 0.8333, 0.1667, 0.3759], ["C", 0.1667, 0.6667, 0.3622], ["C", 0.3333, 0.0, 0.3622], ["C", 0.1667, 0.1667, 0.3622], ["C", 0.3333, 0.5, 0.3622], ["C", 0.5, 0.8333, 0.3622], ["C", 0.5, 0.3333, 0.3622], ["C", 0.6667, 0.6667, 0.3622], ["C", 0.8333, 0.0, 0.3622], ["C", 0.6667, 0.1667, 0.3622], ["C", 0.8333, 0.5, 0.3622], ["C", 0.0, 0.8333, 0.3622], ["C", 0.0, 0.3333, 0.3622], ["H", 0.1667, 0.6667, 0.339], ["H", 0.3333, 0.0, 0.339], ["H", 0.1667, 0.1667, 0.339], ["H", 0.3333, 0.5, 0.339], ["H", 0.5, 0.8333, 0.339], ["H", 0.5, 0.3333, 0.339], ["H", 0.6667, 0.6667, 0.339], ["H", 0.8333, 0.0, 0.339], ["H", 0.6667, 0.1667, 0.339], ["H", 0.8333, 0.5, 0.339], ["H", 0.0, 0.8333, 0.339], ["H", 0.0, 0.3333, 0.339], ["Si", 0.9971, 0.5059, 0.9974], ["Si", 0.163, 0.8312, 0.0004], ["Si", 0.9984, 0.9925, 0.998], ["Si", 0.1662, 0.3376, 0.9992], ["Si", 0.3317, 0.6678, 0.002], ["Si", 0.3329, 0.1683, 0.9986], ["Si", 0.4936, 0.503, 0.9999], ["Si", 0.6648, 0.834, 0.0024], ["Si", 0.5039, 0.9996, 0.999], ["Si", 0.6654, 0.3322, 0.9995], ["Si", 0.8178, 0.6624, 0.0009], ["Si", 0.8327, 0.1657, 0.0004], ["C", 0.1635, 0.6664, 0.0134], ["C", 0.3341, 0.0008, 0.0117], ["C", 0.1637, 0.1659, 0.0113], ["C", 0.3292, 0.4994, 0.0152], ["C", 0.4977, 0.8342, 0.0147], ["C", 0.4988, 0.3355, 0.0122], ["C", 0.6581, 0.6662, 0.0154], ["C", 0.8367, 0.0005, 0.0138], ["C", 0.666, 0.1672, 0.0137], ["C", 0.8303, 0.5004, 0.0127], ["C", 0.994, 0.8281, 0.0134], ["C", 0.9981, 0.337, 0.0115], ["Si", 0.1654, 0.666, 0.0545], ["Si", 0.3342, 0.0003, 0.0538], ["Si", 0.1657, 0.1664, 0.0536], ["Si", 0.3328, 0.4997, 0.0551], ["Si", 0.4995, 0.8336, 0.055], ["Si", 0.4997, 0.3339, 0.054], ["Si", 0.6646, 0.6664, 0.0554], ["Si", 0.8349, 0.0001, 0.0546], ["Si", 0.6662, 0.1665, 0.0545], ["Si", 0.8333, 0.5, 0.0541], ["Si", 0.9984, 0.8322, 0.0544], ["Si", 0.9997, 0.3345, 0.0538], ["C", 0.1667, 0.5, 0.0681], ["C", 0.3333, 0.8333, 0.0681], ["C", 0.1667, 1.0, 0.0681], ["C", 0.3333, 0.3333, 0.0681], ["C", 0.5, 0.6667, 0.0681], ["C", 0.5, 0.1667, 0.0681], ["C", 0.6667, 0.5, 0.0681], ["C", 0.8333, 0.8333, 0.0681], ["C", 0.6667, 1.0, 0.0681], ["C", 0.8333, 0.3333, 0.0681], ["C", 0.0, 0.6667, 0.0681], ["C", 0.0, 0.1667, 0.0681], ["Si", 0.1667, 0.5, 0.1092], ["Si", 0.3333, 0.8333, 0.1092], ["Si", 0.1667, 1.0, 0.1092], ["Si", 0.3333, 0.3333, 0.1092], ["Si", 0.5, 0.6667, 0.1092], ["Si", 0.5, 0.1667, 0.1092], ["Si", 0.6667, 0.5, 0.1092], ["Si", 0.8333, 0.8333, 0.1092], ["Si", 0.6667, 1.0, 0.1092], ["Si", 0.8333, 0.3333, 0.1092], ["Si", 0.0, 0.6667, 0.1092], ["Si", 0.0, 0.1667, 0.1092], ["C", 0.1667, 0.6667, 0.1229], ["C", 0.3333, 0.0, 0.1229], ["C", 0.1667, 0.1667, 0.1229], ["C", 0.3333, 0.5, 0.1229], ["C", 0.5, 0.8333, 0.1229], ["C", 0.5, 0.3333, 0.1229], ["C", 0.6667, 0.6667, 0.1229], ["C", 0.8333, 0.0, 0.1229], ["C", 0.6667, 0.1667, 0.1229], ["C", 0.8333, 0.5, 0.1229], ["C", 0.0, 0.8333, 0.1229], ["C", 0.0, 0.3333, 0.1229], ["Si", 0.1667, 0.6667, 0.1638], ["Si", 0.3333, 0.0, 0.1638], ["Si", 0.1667, 0.1667, 0.1638], ["Si", 0.3333, 0.5, 0.1638], ["Si", 0.5, 0.8333, 0.1638], ["Si", 0.5, 0.3333, 0.1638], ["Si", 0.6667, 0.6667, 0.1638], ["Si", 0.8333, 0.0, 0.1638], ["Si", 0.6667, 0.1667, 0.1638], ["Si", 0.8333, 0.5, 0.1638], ["Si", 0.0, 0.8333, 0.1638], ["Si", 0.0, 0.3333, 0.1638], ["C", 1.0, 0.5, 0.1774], ["C", 0.1667, 0.8333, 0.1774], ["C", 0.0, 0.0, 0.1774], ["C", 0.1667, 0.3333, 0.1774], ["C", 0.3333, 0.6667, 0.1774], ["C", 0.3333, 0.1667, 0.1774], ["C", 0.5, 0.5, 0.1774], ["C", 0.6667, 0.8333, 0.1774], ["C", 0.5, 1.0, 0.1774], ["C", 0.6667, 0.3333, 0.1774], ["C", 0.8333, 0.6667, 0.1774], ["C", 0.8333, 0.1667, 0.1774], ["Si", 1.0, 0.5, 0.2184], ["Si", 0.1667, 0.8333, 0.2184], ["Si", 0.0, 0.0, 0.2184], ["Si", 0.1667, 0.3333, 0.2184], ["Si", 0.3333, 0.6667, 0.2184], ["Si", 0.3333, 0.1667, 0.2184], ["Si", 0.5, 0.5, 0.2184], ["Si", 0.6667, 0.8333, 0.2184], ["Si", 0.5, 1.0, 0.2184], ["Si", 0.6667, 0.3333, 0.2184], ["Si", 0.8333, 0.6667, 0.2184], ["Si", 0.8333, 0.1667, 0.2184], ["C", 0.1667, 0.6667, 0.2321], ["C", 0.3333, 0.0, 0.2321], ["C", 0.1667, 0.1667, 0.2321], ["C", 0.3333, 0.5, 0.2321], ["C", 0.5, 0.8333, 0.2321], ["C", 0.5, 0.3333, 0.2321], ["C", 0.6667, 0.6667, 0.2321], ["C", 0.8333, 0.0, 0.2321], ["C", 0.6667, 0.1667, 0.2321], ["C", 0.8333, 0.5, 0.2321], ["C", 0.0, 0.8333, 0.2321], ["C", 0.0, 0.3333, 0.2321], ["H", 0.1667, 0.6667, 0.2553], ["H", 0.3333, 0.0, 0.2553], ["H", 0.1667, 0.1667, 0.2553], ["H", 0.3333, 0.5, 0.2553], ["H", 0.5, 0.8333, 0.2553], ["H", 0.5, 0.3333, 0.2553], ["H", 0.6667, 0.6667, 0.2553], ["H", 0.8333, 0.0, 0.2553], ["H", 0.6667, 0.1667, 0.2553], ["H", 0.8333, 0.5, 0.2553], ["H", 0.0, 0.8333, 0.2553], ["H", 0.0, 0.3333, 0.2553], ["Si", 0.327, 0.5182, 0.9515], ["Si", 0.9024, 0.3242, 0.8888], ["O", 0.5803, 0.4773, 0.7984], ["O", 0.7751, 0.8083, 0.6821], ["Si", 0.0666, 0.8738, 0.9425], ["Si", 0.3538, 0.7938, 0.7145], ["O", 0.1302, 0.1615, 0.8629], ["O", 0.6266, 0.4413, 0.7412], ["O", 0.5646, 0.1282, 0.8642], ["Si", 0.7371, 0.4743, 0.714], ["O", 0.6513, 0.4824, 0.922], ["Si", 0.6833, 0.9943, 0.9519], ["O", 0.8122, 0.3712, 0.7153], ["O", 0.0753, 0.6186, 0.9032], ["N", 0.0294, 0.7269, 0.8469], ["O", 0.2096, 0.7767, 0.7314], ["O", 0.3672, 0.3131, 0.7622], ["O", 0.3309, 0.6579, 0.9667], ["Si", 0.2982, 0.157, 0.6975], ["O", 0.397, 0.2361, 0.8588], ["Si", 0.0167, 0.6571, 0.8117], ["O", 0.3416, 0.9845, 0.7684], ["O", 0.2009, 0.9852, 0.9214], ["O", 0.3668, 0.7988, 0.6799], ["O", 0.0157, 0.8191, 0.6784], ["O", 0.659, 0.4518, 0.6822], ["O", 0.3175, 0.4325, 0.8688], ["O", 0.2369, 0.5252, 0.6723], ["O", 0.6152, 0.1502, 0.7643], ["Si", 0.66, 0.05, 0.8566], ["O", 0.3235, 0.1772, 0.6276], ["O", 0.1659, 0.8369, 0.6307], ["O", 0.0382, 0.4891, 0.6302], ["O", 0.8911, 0.1542, 0.7176], ["O", 0.9439, 0.4368, 0.8586], ["Si", 0.2875, 0.271, 0.8756], ["O", 0.6711, 0.3274, 0.9643], ["N", 0.8831, 0.8938, 0.8809], ["O", 0.6278, 0.8966, 0.87], ["N", 0.9297, 0.711, 0.9276], ["Si", 0.3353, 0.1475, 0.9288], ["O", 0.2007, 0.2244, 0.8071], ["O", 0.6977, 0.1612, 0.6783], ["Si", 0.6473, 0.164, 0.7992], ["O", 0.255, 0.0305, 0.6738], ["O", 0.6706, 0.7303, 0.9164], ["Si", 0.467, 0.0694, 0.7442], ["O", 0.4121, 0.1509, 0.7209], ["O", 0.4858, 0.9489, 0.7259], ["O", 0.0045, 0.9632, 0.9621], ["O", 0.2237, 0.6126, 0.8652], ["Si", 0.7343, 0.8769, 0.8952], ["Si", 0.2447, 0.8099, 0.7663], ["Si", 0.8953, 0.7993, 0.7018], ["O", 0.1534, 0.8262, 0.9652], ["O", 0.8501, 0.5755, 0.8019], ["Si", 0.0768, 0.6252, 0.868], ["O", 0.5029, 0.5993, 0.7617], ["N", 0.494, 0.4564, 0.6318], ["O", 0.5233, 0.1925, 0.8126], ["O", 0.8137, 0.1725, 0.8721], ["Si", 0.6506, 0.4609, 0.647], ["O", 0.4674, 0.5101, 0.9643], ["O", 0.6551, 0.0427, 0.8206], ["Si", 0.2124, 0.2857, 0.7745], ["O", 0.8168, 0.173, 0.6284], ["O", 0.0675, 0.364, 0.896], ["Si", 0.6761, 0.1707, 0.6437], ["O", 0.6905, 0.8468, 0.6287], ["O", 0.2229, 0.4436, 0.7694], ["O", 0.7228, 0.991, 0.9187], ["O", 0.8497, 0.6463, 0.7172], ["O", 0.0318, 0.9859, 0.6325], ["O", 0.3204, 0.5485, 0.9176], ["Si", 0.8446, 0.2539, 0.6981], ["Si", 0.1187, 0.924, 0.6531], ["O", 0.7578, 0.6425, 0.9678], ["Si", 0.5255, 0.4596, 0.7653], ["Si", 0.004, 0.0985, 0.7275], ["Si", 0.0697, 0.1415, 0.8303], ["O", 0.335, 0.173, 0.9632], ["O", 0.1863, 0.3692, 0.9638], ["Si", 0.7461, 0.6506, 0.9325], ["O", 0.5238, 0.6685, 0.6668], ["N", 0.6701, 0.3234, 0.6319], ["Si", 0.9074, 0.8316, 0.8505], ["O", 0.5323, 0.0295, 0.63], ["O", 0.8069, 0.3044, 0.8053], ["O", 0.5035, 0.1946, 0.9199], ["O", 0.979, 0.9656, 0.8256], ["O", 0.5371, 0.9977, 0.9635], ["N", 0.1789, 0.3288, 0.6328], ["O", 0.6705, 0.8508, 0.9673], ["Si", 0.3316, 0.3179, 0.6442], ["O", 0.6677, 0.4155, 0.8463], ["O", 0.0639, 0.5305, 0.8119], ["Si", 0.9553, 0.5603, 0.9292], ["Si", 0.7106, 0.5418, 0.8216], ["Si", 0.9529, 0.3696, 0.824], ["Si", 0.6872, 0.736, 0.6529], ["Si", 0.1024, 0.4143, 0.6524], ["O", 0.1531, 0.1534, 0.7094], ["Si", 0.377, 0.6733, 0.6619], ["O", 0.1084, 0.7688, 0.7866], ["O", 0.7573, 0.6959, 0.8367], ["O", 0.3623, 0.3049, 0.6781], ["Si", 0.2327, 0.4954, 0.8874], ["O", 0.3538, 0.6907, 0.6281], ["O", 0.3311, 0.7252, 0.7764], ["Si", 0.353, 0.6032, 0.7589], ["O", 0.8193, 0.1431, 0.9652], ["O", 0.3592, 0.6511, 0.7252], ["N", 0.8259, 0.3829, 0.9145], ["O", 0.9954, 0.2461, 0.8269], ["Si", 0.5387, 0.2448, 0.8461], ["O", 0.0633, 0.164, 0.7594], ["O", 0.9316, 0.9231, 0.7263], ["N", 0.7675, 0.6389, 0.6354], ["Si", 0.6561, 0.3363, 0.9296], ["O", 0.9779, 0.3308, 0.676], ["O", 0.2991, 0.255, 0.9102], ["O", 0.9954, 0.5246, 0.9614]]}, "definitions": "The barrier for holes is the channel's valence edge less the insulator's, and that for electrons is the insulator's conduction edge less the channel's. By our own rule, the glass's valence edge passes over one filled level for every 20 anions, which in oxides usually puts it 0.2 to 0.7 eV under the highest, and with nitrogen can put it further. Its conduction edge passes over up to as many empty levels that are spread over fewer than ten atoms.", "run_times": ["r²SCAN and HSE06 on the channel's crystal (8 atoms): 8 s on 16 vCPUs (Intel Xeon).", "melt, quench and vibrations of the glass with PET-MAD, 6 runs (119 atoms): 1,652 to 2,579 s each on 4 vCPUs (AMD EPYC).", "r²SCAN relaxation of the glass in the DFT code, 6 runs (119 atoms): 101 to 241 s each on 16 vCPUs (AMD EPYC, Intel Xeon).", "levels of the glass in the DFT code, once with HSE06 and twice with dielectric-dependent PBE0, 6 runs (119 atoms): 208 to 285 s each on 16 vCPUs (AMD EPYC).", "melt and quench of the insulator on the channel with PET-MAD, 10 runs (290 atoms): 1,496 to 2,733 s each on 16 vCPUs (AMD EPYC).", "r²SCAN relaxation of the stack in the DFT code, 10 runs (386 atoms): 144 to 553 s each on 16 vCPUs (AMD EPYC, Intel Xeon)."]}